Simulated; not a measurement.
{"formula": "Ba2CoPdN", "space_group": "P4/mmm", "property": "Bader charges", "method": {"name": "r²SCAN, with Bader's analysis of the density", "program": "our DFT code", "known_error": "In our tests on over 100 crystals, our DFT code's and VASP's mean charges of an element differed by 0.01 e in the median, and by about 0.3 e at most, in perchlorates, where our DFT code's match a calculation with all the electrons."}, "notes": ["A Bader charge is not an oxidation state: in a salt it's usually smaller, and in an alloy it also counts how the atoms share the space.", "Our own script averages the atoms' charges, and gives any maximum of the density on a bond between two like atoms of a non-metal or metalloid to those atoms.", "Electrons between the atoms, as in an electride, count as an atom's unless the density has a maximum there.", "The remaining notes are on the crystal's structure and ground state.", "r²SCAN can give a metal moments that are too large, or that the real one lacks, and can choose the wrong order."], "values": {"mean_charges_e": {"Ba": 1.23, "Co": 0.22, "Pd": -1.16, "N": -1.51}, "mean_basin_volumes_Å3": {"Ba": 25.7, "Co": 18.7, "Pd": 32.1, "N": 14.4}}, "structure": {"cell": {"a": 5.721, "c": 3.559}, "sites": [["Ba", "2e", 0, 0.5, 0.5], ["Co", "1a", 0, 0, 0], ["Pd", "1c", 0.5, 0.5, 0], ["N", "1b", 0, 0, 0.5]], "relaxed_in": "r²SCAN", "starting_structure": "a calculated one from the Alexandria database"}, "ground_state": {"method": "r²SCAN", "program": "our DFT code", "energy_above_hull_meV_per_atom": 60, "magnetic_order": "antiferromagnetic"}, "run_times": {"this_property": ["Our DFT code, r²SCAN single point with Bader charges (10 atoms, 360 k-points, spin-polarised): 26 s on 16 vCPUs (AMD EPYC)."]}}